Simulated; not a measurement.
{"material": "amorphous Al₀.₉Hf₀.₁O₁.₅₅ on monolayer MoS₂", "family": "amorphous insulators on monolayer channels", "design": {"channel": "MoS2", "host": "Al", "guest": "Hf", "share": 0.1, "nitrogen": 0}, "what": "one periodic stack of amorphous Al₀.₉Hf₀.₁O₁.₅₅ and monolayer MoS₂, with two interfaces", "formula": "Al46Hf5Mo12H8O83S24", "method": "A stack is periodic, with one perfect trigonal prismatic sheet of 12 formula units between the two faces of a film of the insulator. The film was melted and quenched alone by the learned potential PET-MAD, with every mass set to 25 u, and four hydrogens on each face, which extra anions balance (two H₂O in an oxide). Restraints kept it within 21 Å, the anions apart, and each hydrogen on an anion near its face. That potential, with D3's dispersion, laid the sheet on the film and set the stack's height. Then r²SCAN+rVV10 relaxed its atoms for up to about eight steps at Γ, and r²SCAN at one other k-point lined up the sheet and the film's middle by the potentials at their atoms. The insulator's edges are medians over 6 cells of the glass alone, which PET-MAD quenched and r²SCAN relaxed. They are from PBE0 with 1/ε∞ of exact exchange, in one snapshot of PET-MAD's zero-point and 300 K vibrations. The sheet is cut from the 2H crystal, as r²SCAN+rVV10 relaxes that. Its edges are the free sheet's in HSE06, each moved as spin–orbit coupling moves r²SCAN's. The code is our DFT code, but for the crystal, the spin–orbit shifts and the glass's ε∞, which are VASP's.", "check_against_measurements": {"summary": "This method failed its check, against 20 barriers for holes by photoemission on MoS₂ and WS₂ of one or more layers. A change of insulator was 1.31 eV off (root mean square), where 0.5 was allowed and predicting no change gives 1.28. The values were 1.0 eV off, and the worst, one each of TiO₂ and ZnO, 2.5 eV. Three changes of channel on silica were 0.95 eV off, against 0.57. Six conduction edges by internal photoemission were from 0.4 eV too low to 1.4 eV too high. These figures are from before hydrogen was tethered to the anions in the melt. The channel's gap, which the barrier for electrons subtracts, is unchecked, as are the density, the permittivity and the bonds.", "properties": {}}, "caveats": ["The barriers rest on the dipoles of the film's faces, which the potential and the assumed amount of hydrogen set, and the standard errors leave that out. The potential feels no long-range field, and nothing keeps a film unpolarised. So a stack's barriers are for the film's middle, between faces whose own can differ by 2 eV. An insulator that is grown on a sheet may meet it quite differently, and its screening of the sheet's gap isn't included.", "A stack has a gap if r²SCAN gives it over 0.3 eV at its one k-point. The others are averaged in, and the mean is unsound if they are the majority.", "By our own rule, a cell is partly crystallised if its cations' strongest Bragg peak is over half a perfect crystal's. Glassy ones have 0.15 to 0.4 of it, and some lie between.", "The hybrid's gaps of these glasses can miss those of real films by about 2 eV either way. Silica's is 9.9 eV against a measured 8.9 (Afanas'ev and Stesmans, 2000).", "The quick quench leaves defects in some films, such as molecules of water, or silicon with under four anions."], "against_photoemission": "This very pair wasn't compared. In the check's Al₂O₃ on monolayer MoS₂, the insulator's conduction edge over the channel's valence edge is 0.31 eV above one group's measured value, and the barrier for holes is 0.61 eV below one group's measured value. In the check's Al₂O₃ on multilayer MoS₂, the barrier for holes is within 0.1 eV of the median of 2 series of measurements (whose values span 0.0 eV). This design may miss by another amount.", "this_stack": {"electron_barrier_ev": 2.012, "hole_barrier_ev": 3.006, "r2scan_gap_at_one_k_point_ev": 2.098}, "mean_of_all_stacks": {"electron_barrier_ev": 2.239, "hole_barrier_ev": 2.779, "percent_with_a_gap": 100.0}, "partly_crystallised": false, "strongest_bragg_peak_of_the_cations": 0.293, "closest_pair_across_without_hydrogen": {"atoms": "S–O", "angstrom": 2.9}, "hydrogens_on_no_anion": 0, "oxygens_with_two_or_more_hydrogens": 0, "quench_ps": 14.4, "structure_from_learned_potential": {"lattice_angstrom": [[11.0, 0.0, 0.0], [-5.5, 9.526, 0.0], [0.0, 0.0, 23.754]], "sites_fractional": [["Mo", 0.1873, 0.6699, 0.0743], ["S", 0.8552, 0.3388, 0.0087], ["S", 0.8549, 0.3383, 0.1397], ["Mo", 0.3558, 0.0055, 0.0728], ["S", 0.021, 0.671, 0.0091], ["S", 0.0212, 0.6715, 0.1395], ["Mo", 0.189, 0.172, 0.0727], ["S", 0.855, 0.8378, 0.0078], ["S", 0.8535, 0.838, 0.1383], ["Mo", 0.3558, 0.5052, 0.0745], ["S", 0.0214, 0.1714, 0.0079], ["S", 0.0222, 0.1702, 0.1387], ["Mo", 0.522, 0.838, 0.0735], ["S", 0.1897, 0.5037, 0.0096], ["S", 0.1884, 0.5041, 0.1399], ["Mo", 0.5228, 0.3387, 0.0734], ["S", 0.1886, 0.0048, 0.0072], ["S", 0.1911, 0.0075, 0.1377], ["Mo", 0.6883, 0.671, 0.0732], ["S", 0.3562, 0.3405, 0.0085], ["S", 0.3552, 0.3376, 0.1391], ["Mo", 0.8545, 0.0043, 0.0732], ["S", 0.5212, 0.6707, 0.0081], ["S", 0.523, 0.6726, 0.1392], ["Mo", 0.6896, 0.1716, 0.0742], ["S", 0.3526, 0.8359, 0.0084], ["S", 0.3551, 0.8393, 0.139], ["Mo", 0.8545, 0.5043, 0.0741], ["S", 0.5249, 0.1719, 0.0086], ["S", 0.5218, 0.1715, 0.139], ["Mo", 0.0215, 0.8383, 0.0735], ["S", 0.6893, 0.5046, 0.0079], ["S", 0.6883, 0.5055, 0.1391], ["Mo", 0.0212, 0.3373, 0.0741], ["S", 0.6884, 0.0054, 0.008], ["S", 0.6885, 0.0043, 0.139], ["O", 0.663, 0.0888, 0.4011], ["O", 0.3467, 0.2932, 0.3923], ["O", 0.7427, 0.1067, 0.8376], ["O", 0.3876, 0.8259, 0.3882], ["Al", 0.1213, 0.2767, 0.6053], ["O", 0.7148, 0.9966, 0.5762], ["O", 0.993, 0.1015, 0.6213], ["Al", 0.2705, 0.2151, 0.7692], ["O", 0.8347, 0.4778, 0.6312], ["O", 0.2588, 0.5776, 0.8155], ["Al", 0.0311, 0.9378, 0.7283], ["O", 0.187, 0.8193, 0.329], ["O", 0.7999, 0.7855, 0.623], ["Al", 0.8503, 0.1548, 0.4165], ["O", 0.5157, 0.03, 0.7041], ["Al", 0.518, 0.4491, 0.4102], ["O", 0.4257, 0.0753, 0.3948], ["O", 0.4512, 0.0402, 0.8284], ["O", 0.8898, 0.5929, 0.2789], ["O", 0.917, 0.7135, 0.8663], ["Al", 0.7109, 0.1504, 0.7052], ["O", 0.5355, 0.7147, 0.5667], ["O", 0.509, 0.013, 0.2959], ["Al", 0.9989, 0.9901, 0.3738], ["O", 0.061, 0.1431, 0.3352], ["Al", 0.7536, 0.4747, 0.3226], ["Al", 0.9956, 0.2702, 0.3037], ["O", 0.9683, 0.3255, 0.5801], ["O", 0.9362, 0.8151, 0.35], ["Al", 0.9445, 0.8645, 0.8337], ["Al", 0.4489, 0.8201, 0.7122], ["Al", 0.4637, 0.3674, 0.6334], ["Al", 0.163, 0.6202, 0.7518], ["Al", 0.5691, 0.3118, 0.5086], ["O", 0.2859, 0.3014, 0.6355], ["Al", 0.511, 0.2237, 0.8512], ["O", 0.4527, 0.2756, 0.7917], ["O", 0.6701, 0.2393, 0.7633], ["Al", 0.8147, 0.6651, 0.3909], ["O", 0.178, 0.9286, 0.5492], ["Al", 0.0184, 0.767, 0.2946], ["Al", 0.2723, 0.9284, 0.798], ["O", 0.1153, 0.6561, 0.5823], ["O", 0.0726, 0.5817, 0.6814], ["O", 0.0278, 0.2798, 0.7911], ["Al", 0.2736, 0.6863, 0.8744], ["O", 0.6982, 0.3309, 0.8655], ["O", 0.095, 0.1193, 0.7333], ["O", 0.973, 0.3026, 0.8882], ["Al", 0.5077, 0.2, 0.736], ["O", 0.5043, 0.534, 0.6588], ["Al", 0.186, 0.2889, 0.3773], ["O", 0.6737, 0.2541, 0.5428], ["O", 0.1196, 0.7519, 0.4567], ["Hf", 0.9568, 0.6831, 0.6181], ["Al", 0.7178, 0.8862, 0.741], ["Al", 0.359, 0.0275, 0.5392], ["O", 0.8885, 0.3094, 0.7209], ["Al", 0.9707, 0.4603, 0.4022], ["Al", 0.0218, 0.1815, 0.8572], ["Al", 0.9919, 0.2045, 0.719], ["Al", 0.7746, 0.8819, 0.464], ["O", 0.4563, 0.9499, 0.5103], ["O", 0.9217, 0.6872, 0.5398], ["O", 0.8694, 0.5383, 0.3864], ["O", 0.4122, 0.2186, 0.9079], ["O", 0.8603, 0.1466, 0.2622], ["O", 0.9001, 0.9428, 0.5205], ["Al", 0.57, 0.9713, 0.8343], ["O", 0.1057, 0.9225, 0.7934], ["Al", 0.8568, 0.9571, 0.591], ["O", 0.7422, 0.2163, 0.6358], ["O", 0.1362, 0.576, 0.3727], ["Al", 0.0329, 0.3205, 0.4991], ["O", 0.0682, 0.8925, 0.2434], ["Al", 0.5583, 0.8758, 0.5406], ["O", 0.2816, 0.5306, 0.6088], ["O", 0.6521, 0.5516, 0.3568], ["Al", 0.0314, 0.6512, 0.8599], ["Al", 0.787, 0.1863, 0.5616], ["Al", 0.1167, 0.6301, 0.5088], ["O", 0.6132, 0.3867, 0.4446], ["O", 0.4585, 0.5269, 0.4583], ["O", 0.032, 0.4404, 0.2679], ["O", 0.0753, 0.276, 0.4323], ["O", 0.5637, 0.8635, 0.778], ["O", 0.0809, 0.8628, 0.6716], ["O", 0.6111, 0.87, 0.4698], ["O", 0.4623, 0.8181, 0.8854], ["O", 0.1916, 0.3931, 0.3207], ["O", 0.8555, 0.8516, 0.7612], ["O", 0.4103, 0.0938, 0.6063], ["O", 0.554, 0.3038, 0.6739], ["Al", 0.9473, 0.3966, 0.6535], ["Al", 0.3625, 0.8475, 0.3125], ["O", 0.3042, 0.3861, 0.7458], ["O", 0.0064, 0.465, 0.4761], ["O", 0.1853, 0.337, 0.5338], ["Hf", 0.3067, 0.9596, 0.6641], ["O", 0.9472, 0.0057, 0.8654], ["Al", 0.1936, 0.5479, 0.305], ["O", 0.5651, 0.3943, 0.573], ["O", 0.3101, 0.6217, 0.7083], ["Al", 0.2271, 0.642, 0.6356], ["O", 0.098, 0.349, 0.6722], ["O", 0.3275, 0.6987, 0.2776], ["Al", 0.3104, 0.4645, 0.6776], ["O", 0.392, 0.1683, 0.4951], ["O", 0.2819, 0.6446, 0.4989], ["O", 0.2797, 0.8155, 0.7443], ["O", 0.6518, 0.3, 0.3162], ["Al", 0.5141, 0.9493, 0.436], ["O", 0.8533, 0.1797, 0.4912], ["O", 0.856, 0.9956, 0.4069], ["O", 0.1092, 0.5805, 0.9069], ["O", 0.2109, 0.7954, 0.8496], ["O", 0.8095, 0.0604, 0.7179], ["Al", 0.3228, 0.1361, 0.4251], ["O", 0.0021, 0.5401, 0.7982], ["O", 0.9073, 0.2967, 0.3663], ["Hf", 0.8498, 0.3099, 0.8102], ["O", 0.315, 0.0785, 0.7335], ["Al", 0.2031, 0.7494, 0.3952], ["O", 0.5988, 0.8072, 0.6835], ["O", 0.8168, 0.7515, 0.4503], ["Al", 0.6125, 0.7017, 0.6316], ["Hf", 0.0256, 0.8612, 0.4948], ["O", 0.2116, 0.2607, 0.8413], ["Hf", 0.3624, 0.5375, 0.5257], ["Al", 0.2183, 0.4058, 0.8038], ["O", 0.1332, 0.0153, 0.4258], ["Al", 0.5784, 0.1483, 0.3527], ["Al", 0.6679, 0.3236, 0.6132], ["O", 0.3623, 0.8196, 0.6396], ["H", 0.9663, 0.4742, 0.261], ["H", 0.5729, 0.0301, 0.2651], ["H", 0.8628, 0.0626, 0.2537], ["H", 0.9981, 0.8796, 0.2164], ["H", 0.72, 0.367, 0.9034], ["H", 0.5069, 0.8132, 0.9198], ["H", 0.3389, 0.2382, 0.8975], ["H", 0.0352, 0.3999, 0.9024]]}, "structure_after_r2scan": {"lattice_angstrom": [[11.0, 0.0, 0.0], [-5.5, 9.526, 0.0], [0.0, 0.0, 23.754]], "sites_fractional": [["Mo", 0.2319, 0.7251, 0.0741], ["S", 0.8976, 0.392, 0.0082], ["S", 0.8995, 0.3923, 0.1395], ["Mo", 0.3987, 0.0595, 0.0741], ["S", 0.0658, 0.7267, 0.0086], ["S", 0.0653, 0.7239, 0.1399], ["Mo", 0.2325, 0.2254, 0.0738], ["S", 0.8996, 0.8919, 0.0082], ["S", 0.897, 0.8924, 0.1391], ["Mo", 0.3994, 0.5588, 0.0746], ["S", 0.0662, 0.2249, 0.0077], ["S", 0.0654, 0.2258, 0.1392], ["Mo", 0.5654, 0.8925, 0.0737], ["S", 0.2357, 0.5599, 0.0085], ["S", 0.2315, 0.5578, 0.1397], ["Mo", 0.5658, 0.3921, 0.074], ["S", 0.231, 0.0575, 0.0085], ["S", 0.233, 0.0602, 0.1399], ["Mo", 0.732, 0.7251, 0.0735], ["S", 0.3994, 0.3928, 0.0085], ["S", 0.399, 0.3915, 0.1401], ["Mo", 0.8984, 0.059, 0.0734], ["S", 0.5648, 0.7252, 0.0079], ["S", 0.5662, 0.7263, 0.1397], ["Mo", 0.7324, 0.2252, 0.0743], ["S", 0.3977, 0.8932, 0.0086], ["S", 0.3989, 0.8924, 0.1399], ["Mo", 0.8989, 0.5588, 0.0738], ["S", 0.5669, 0.2254, 0.0088], ["S", 0.5659, 0.2256, 0.1401], ["Mo", 0.0657, 0.8922, 0.0747], ["S", 0.732, 0.5581, 0.0078], ["S", 0.7324, 0.5592, 0.1396], ["Mo", 0.0658, 0.3923, 0.0732], ["S", 0.7317, 0.0591, 0.0076], ["S", 0.7313, 0.0578, 0.1394], ["O", 0.6571, 0.0758, 0.3998], ["O", 0.3402, 0.279, 0.3919], ["O", 0.7256, 0.0916, 0.8371], ["O", 0.3791, 0.8133, 0.3882], ["Al", 0.1083, 0.2619, 0.606], ["O", 0.7036, 0.982, 0.5753], ["O", 0.9802, 0.0868, 0.6224], ["Al", 0.2551, 0.199, 0.7693], ["O", 0.8188, 0.4585, 0.6306], ["O", 0.2421, 0.5606, 0.816], ["Al", 0.0161, 0.9223, 0.7278], ["O", 0.1779, 0.8052, 0.3297], ["O", 0.7851, 0.7722, 0.6236], ["Al", 0.8436, 0.1415, 0.4159], ["O", 0.5, 0.0131, 0.7041], ["Al", 0.5111, 0.4366, 0.4099], ["O", 0.4226, 0.0635, 0.3967], ["O", 0.4348, 0.0248, 0.8287], ["O", 0.8825, 0.5848, 0.2778], ["O", 0.9007, 0.698, 0.8655], ["Al", 0.6949, 0.1332, 0.705], ["O", 0.5222, 0.6999, 0.5664], ["O", 0.4972, 0.0023, 0.296], ["Al", 0.9929, 0.9775, 0.3742], ["O", 0.0552, 0.1309, 0.3357], ["Al", 0.7473, 0.4645, 0.3213], ["Al", 0.9931, 0.2581, 0.3035], ["O", 0.9551, 0.3096, 0.5806], ["O", 0.9282, 0.8033, 0.3495], ["Al", 0.9291, 0.8495, 0.8332], ["Al", 0.4331, 0.8057, 0.7121], ["Al", 0.4511, 0.3542, 0.6336], ["Al", 0.148, 0.6055, 0.7519], ["Al", 0.5592, 0.2997, 0.5083], ["O", 0.2732, 0.287, 0.6359], ["Al", 0.4987, 0.2102, 0.851], ["O", 0.4363, 0.2582, 0.7918], ["O", 0.6545, 0.2233, 0.7627], ["Al", 0.8085, 0.6536, 0.3907], ["O", 0.1718, 0.9152, 0.5518], ["Al", 0.0118, 0.7581, 0.2939], ["Al", 0.2569, 0.9123, 0.7977], ["O", 0.1016, 0.6377, 0.5818], ["O", 0.057, 0.5665, 0.6809], ["O", 0.0131, 0.2648, 0.7908], ["Al", 0.256, 0.6682, 0.8752], ["O", 0.6864, 0.3208, 0.8638], ["O", 0.0806, 0.1039, 0.7334], ["O", 0.9573, 0.2864, 0.8882], ["Al", 0.492, 0.1844, 0.7358], ["O", 0.4911, 0.5205, 0.6591], ["Al", 0.1798, 0.2761, 0.378], ["O", 0.6627, 0.2402, 0.5419], ["O", 0.1097, 0.7381, 0.4574], ["Hf", 0.9443, 0.6635, 0.6194], ["Al", 0.7017, 0.8697, 0.741], ["Al", 0.3524, 0.0155, 0.5394], ["O", 0.8728, 0.2924, 0.7202], ["Al", 0.9625, 0.4465, 0.4015], ["Al", 0.0071, 0.167, 0.8574], ["Al", 0.9772, 0.1879, 0.7188], ["Al", 0.7676, 0.8691, 0.4641], ["O", 0.4475, 0.937, 0.5095], ["O", 0.9121, 0.677, 0.5415], ["O", 0.8626, 0.5261, 0.3855], ["O", 0.4096, 0.2157, 0.9092], ["O", 0.8627, 0.1373, 0.2599], ["O", 0.8918, 0.93, 0.5213], ["Al", 0.5533, 0.9547, 0.8346], ["O", 0.0915, 0.9084, 0.7932], ["Al", 0.8445, 0.9426, 0.5915], ["O", 0.7253, 0.1968, 0.6353], ["O", 0.129, 0.5629, 0.3732], ["Al", 0.0224, 0.3056, 0.4989], ["O", 0.0751, 0.8932, 0.2465], ["Al", 0.5479, 0.8609, 0.5392], ["O", 0.2694, 0.5157, 0.6088], ["O", 0.6453, 0.5402, 0.3568], ["Al", 0.0149, 0.6357, 0.8597], ["Al", 0.7747, 0.1715, 0.5609], ["Al", 0.1071, 0.615, 0.5085], ["O", 0.6054, 0.3735, 0.4442], ["O", 0.4477, 0.51, 0.4587], ["O", 0.0289, 0.4277, 0.2678], ["O", 0.0676, 0.2612, 0.4327], ["O", 0.5475, 0.8477, 0.7781], ["O", 0.0662, 0.8462, 0.6717], ["O", 0.6034, 0.8573, 0.4689], ["O", 0.4444, 0.8003, 0.8854], ["O", 0.1875, 0.382, 0.3218], ["O", 0.8405, 0.8361, 0.7609], ["O", 0.4065, 0.0829, 0.6062], ["O", 0.5409, 0.2906, 0.6744], ["Al", 0.9325, 0.3798, 0.653], ["Al", 0.3533, 0.8354, 0.3127], ["O", 0.2904, 0.3707, 0.746], ["O", 0.9967, 0.4506, 0.4756], ["O", 0.1731, 0.3224, 0.5345], ["Hf", 0.2929, 0.9459, 0.6623], ["O", 0.9315, 0.9908, 0.8646], ["Al", 0.1886, 0.5362, 0.3056], ["O", 0.551, 0.3783, 0.573], ["O", 0.2945, 0.6063, 0.7084], ["Al", 0.2133, 0.6258, 0.6356], ["O", 0.0851, 0.3345, 0.6728], ["O", 0.3212, 0.6873, 0.278], ["Al", 0.2967, 0.4497, 0.6779], ["O", 0.3819, 0.1552, 0.4954], ["O", 0.2721, 0.6297, 0.4984], ["O", 0.2646, 0.8006, 0.7439], ["O", 0.6452, 0.2892, 0.3157], ["Al", 0.5063, 0.9395, 0.4351], ["O", 0.8433, 0.1659, 0.4907], ["O", 0.8501, 0.9829, 0.4072], ["O", 0.0906, 0.5651, 0.9075], ["O", 0.1954, 0.778, 0.8487], ["O", 0.7941, 0.0442, 0.7184], ["Al", 0.3157, 0.1224, 0.425], ["O", 0.9868, 0.5254, 0.7976], ["O", 0.9014, 0.2835, 0.3657], ["Hf", 0.8346, 0.2943, 0.8096], ["O", 0.3, 0.063, 0.7321], ["Al", 0.1946, 0.736, 0.3958], ["O", 0.5828, 0.7934, 0.6833], ["O", 0.8119, 0.7397, 0.4505], ["Al", 0.5986, 0.6883, 0.6318], ["Hf", 0.0191, 0.8499, 0.4967], ["O", 0.1963, 0.245, 0.8414], ["Hf", 0.3509, 0.5223, 0.5258], ["Al", 0.2039, 0.3901, 0.8038], ["O", 0.1266, 0.0009, 0.4264], ["Al", 0.5727, 0.1378, 0.3524], ["Al", 0.6504, 0.3031, 0.6131], ["O", 0.3463, 0.8041, 0.6394], ["H", 0.9624, 0.4579, 0.2579], ["H", 0.5488, 0.0254, 0.2611], ["H", 0.8588, 0.0495, 0.2534], ["H", 0.0139, 0.9039, 0.2208], ["H", 0.7083, 0.3646, 0.9004], ["H", 0.4954, 0.7863, 0.9158], ["H", 0.332, 0.2299, 0.8998], ["H", 0.0169, 0.3831, 0.9031]]}, "definitions": "The barrier for holes is the channel's valence edge less the insulator's, and that for electrons is the insulator's conduction edge less the channel's. By our own rule, the glass's valence edge passes over one filled level for every 20 anions, which in oxides usually puts it 0.2 to 0.7 eV under the highest, and with nitrogen can put it further. Its conduction edge passes over up to as many empty levels that are spread over fewer than ten atoms.", "run_times": ["r²SCAN and HSE06 on the channel in our DFT code, 2 runs (3 to 12 atoms): 8 to 30 s each on 16 vCPUs (AMD EPYC, Intel Xeon).", "melt, quench and vibrations of the glass with PET-MAD, 6 runs (120 atoms): 1,011 to 3,952 s each on 4 vCPUs (AMD EPYC, Intel Xeon).", "r²SCAN relaxation of the glass in our DFT code, 6 runs (120 atoms): 106 to 282 s each on 16 vCPUs (AMD EPYC, Intel Xeon).", "levels of the glass in our DFT code, once with HSE06 and twice with dielectric-dependent PBE0, 6 runs (120 atoms): 231 to 403 s each on 16 vCPUs (AMD EPYC, Intel Xeon).", "melt and quench of the film with PET-MAD, 16 runs (142 atoms): 1,057 to 2,315 s each on 4 vCPUs (AMD EPYC, Intel Xeon).", "relaxation of the sheet on the film with PET-MAD and D3, 16 runs (178 atoms): 327 to 498 s each on 4 vCPUs (Intel Xeon).", "r²SCAN+rVV10 relaxation of the stack in our DFT code, 16 runs (178 atoms): 44 to 148 s each on 16 vCPUs (AMD EPYC, Intel Xeon)."]}